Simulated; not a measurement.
{"formula": "Ba3MgGa", "space_group": "Cmcm", "property": "relaxed structure and formation energy", "method": {"name": "r²SCAN+rVV10", "program": "dft", "known_error": "On layered crystals in our tests, it missed measured formation enthalpies by 0.08 eV per atom and volumes by 1.9% on average. Its competing phases and elements may have used any of our builds. Put on one zero, their energies agreed within 0.13 meV per atom in nine of ten, but about one magnetic run in fifty ended in another state."}, "notes": ["A learned potential took the relaxation's first steps, and DFT finished it. No distortion of lower symmetry was looked for, except any that an order of spins or orbitals brings, so the crystal may be unstable against one.", "The hull is built from a list of measured and predicted phases of these elements, in the same method. Most of those were relaxed by a learned potential and then loosely by DFT, which in a few left the potential's cell as it was.", "The states at the Fermi level are averaged over about 0.1 eV.", "A label such as Ba1 counts that element's sites, in the structure's order.", "The formation energy is relative to bcc Ba, hcp Mg and α-Ga.", "Our list of phases has no other structure of this formula, so none was compared."], "structure": {"cell": {"a": 5.946, "b": 23.476, "c": 5.95}, "sites": [["Ba", "4c", 0, 0.0773, 0.25], ["Ba", "4c", 0, 0.2495, 0.25], ["Ba", "4c", 0, 0.4213, 0.25], ["Mg", "4c", 0, 0.663, 0.25], ["Ga", "4c", 0, 0.8404, 0.25]], "relaxed_in": "r²SCAN+rVV10", "before_relaxation": {"source": "a calculated one from the Alexandria database", "space_group": "Cmcm", "cell": {"a": 6.015, "b": 23.518, "c": 6.012}, "sites": [["Ba", "4c", 0, 0.0759, 0.25], ["Ba", "4c", 0, 0.2494, 0.25], ["Ba", "4c", 0, 0.4229, 0.25], ["Mg", "4c", 0, 0.6622, 0.25], ["Ga", "4c", 0, 0.8412, 0.25]]}}, "values": {"formation_energy_eV_per_atom": -0.188, "energy_above_hull_meV_per_atom": 62, "cohesive_energy_eV_per_atom": 2.49, "band_gap_eV": 0.0, "states_at_fermi_level_per_eV_per_atom": 0.62, "unenhanced_sommerfeld_coefficient_mJ_per_K2_per_mol_of_atoms": 1.46, "density_g_per_cm3": 4.05, "volume_Å3_per_atom": 41.53, "magnetic_order": "none", "dimensions_of_bonding": 2, "is_polar": false, "nearest_neighbours_Å": {"Ba–Ga": 3.53, "Ba–Mg": 3.57}, "neighbours": {"Ba1": "2 Ga at 3.55 Å, 2 Mg at 3.59 Å and 5 Ba (1 at 4.04 and 4 at 4.21 Å)", "Ba2": "4 Mg (2 at 3.60 and 2 at 3.62 Å), 4 Ga (2 at 3.65 and 2 at 3.66 Å) and 6 Ba (1 at 4.03, 1 at 4.04 and 4 at 4.21 Å)", "Ba3": "2 Ga at 3.53 Å, 2 Mg at 3.57 Å and 5 Ba (1 at 4.03 and 4 at 4.21 Å)", "Mg": "8 Ba at 3.57 to 3.62 Å [cube]", "Ga": "8 Ba at 3.53 to 3.66 Å"}, "lowest_mixture_of_other_formulas": [{"formula": "Ba2MgGa", "space_group": "Cmcm", "share_of_atoms": 0.8, "formation_energy_eV_per_atom": -0.313, "structure_is_from": "Alexandria"}, {"formula": "Ba", "share_of_atoms": 0.2}], "energy_above_that_mixture_meV_per_atom": 62}, "notes_on_the_results": {"notes": ["The strongest bonds, judged by their lengths, form layers, and the shortest contact between those is Ba–Ba at 4.69 Å.", "The relaxed crystal is itself among the listed phases, one from Alexandria.", "No lower state came from starting with parallel or opposed spins. The relaxation ended with a net 0.06 μB in its cell of 10 atoms, which counts as only a trace, so the final run had no spin."]}, "run_times": {"relaxation_and_ground_state": ["The learned potential PET-MAD, first guess at the structure, which DFT may not use (10 atoms): 15 s on 4 vCPUs (AMD EPYC).", "r²SCAN+rVV10 single point, 2 runs (10 atoms): 13 s (72 k-points, light settings) and 37 s (20 k-points, spin-polarised) on 4 vCPUs.", "r²SCAN+rVV10 single point, 7 runs (spin-polarised, light settings): from 11 s (10 atoms, 72 k-points) to 24 s (20 atoms, 36 k-points) on 16 vCPUs (AMD EPYC), summing to 1.9 min.", "r²SCAN+rVV10 relaxation, 3 runs (10 atoms): from 16 s (280 k-points, 3 steps) to 1.8 min (100 k-points, spin-polarised, 6 steps) on 16 vCPUs (AMD EPYC), summing to 2.6 min.", "r²SCAN+rVV10 single point with band energies (10 atoms, 160 k-points, bands at 134 k-points): 15 s on 16 vCPUs (AMD EPYC).", "Together these used 80 vCPU-minutes."]}}